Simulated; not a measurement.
{"formula": "Ba2Pd5Sn4", "space_group": "Fmmm", "property": "plasma frequency and Fermi velocity", "method": {"name": "r²SCAN", "program": "The DFT code and BoltzTraP2 26.3.1", "known_error": "In our tests on 28 metals, its plasma frequencies missed the measured ones by 13% in the median and were mostly too high, most of all in the magnets Fe and FeSn, at 1.7 and 2.6 times the measured."}, "notes": ["BoltzTraP2 interpolated the bands from 965 irreducible k-points. The sums over the Fermi surface are at 300 K, without spin–orbit coupling. The plasma frequency is Drude's, unscreened. All electrons are taken to have one mean free path λ, which isn't calculated. Correlations that make electrons heavier are left out."], "values": {"plasma_frequency_eV": 3.59, "rms_fermi_velocity_1e5_m_per_s": 4.53, "resistivity_times_mean_free_path_1e-16_ohm_m2": 18.5, "lowest_plasma_frequency_eV": 3.11, "highest_plasma_frequency_eV": 4.06, "resistivity_times_mean_free_path_along_best_axis_1e-16_ohm_m2": 15.5, "resistivity_times_mean_free_path_along_worst_axis_1e-16_ohm_m2": 23.5}, "structure": {"cell": {"a": 6.284, "b": 11.102, "c": 15.504}, "sites": [["Ba", "8i", 0, 0, 0.362], ["Pd", "4a", 0, 0, 0], ["Pd", "8e", 0.25, 0.25, 0], ["Pd", "8f", 0.25, 0.25, 0.25], ["Sn", "16m", 0, 0.1616, 0.1268]], "relaxed_in": "r²SCAN", "starting_structure": "a calculated one from the Alexandria database"}, "ground_state": {"method": "r²SCAN", "program": "dft", "energy_above_hull_meV_per_atom": 51, "magnetic_order": "none"}, "notes_on_the_results": {"notes": ["The plasma frequency is 4.06 eV along c, 3.53 along a and 3.11 along b, with a root mean square of 3.59. On their own k-mesh, these sums have 0.59 states per eV and atom at the Fermi level.", "The resistivity times λ is 15.5 × 10⁻¹⁶ Ω m² along c, 18.2 along a and 23.5 along b, with a harmonic mean of 18.5.", "The remaining notes are on the crystal's structure and ground state.", "Another structure of this formula, one built by analogy with a form of Ba₂Pd₅Ge₄, in space group Cmce, lies 41 meV per atom below the crystal."]}, "run_times": {"this_property": ["r²SCAN single point with band energies, 7 runs (11 atoms, 160 k-points): from 10 s (bands at 70 k-points) to 92 s (bands at 965 k-points) on 16 vCPUs, summing to 4.8 min.", "BoltzTraP2, band interpolation and Boltzmann transport, 4 runs (11 atoms, 5 bands): from 3 s (70 irreducible k-points) to 10 s (965 irreducible k-points) on 4 vCPUs (AMD EPYC), summing to 23 s.", "Together these used 78 vCPU-minutes."]}}